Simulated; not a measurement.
{"formula": "AgBr2Cl5", "space_group": "P1", "property": "band gap", "method": {"name": "HSE06, without phonons or spin–orbit coupling, but for the values that name the coupling", "program": "dft", "known_error": "In our tests on 80 compounds of Cu or Ag, HSE06 missed the measured gap by 0.35 eV on average, and was usually too narrow."}, "notes": ["HSE06's band edges were sought on its k-mesh, at points where the ground state's bands lie at or near their edges, and where its own levels pointed to a narrower gap. So a place that symmetry doesn't fix is usually taken from those bands, and is only rough.", "Coordinates of k are in the reciprocal axes of the conventional cell."], "caution": "The crystal's structure or ground state is in some doubt; see the notes after the results.", "structure": {"cell": {"a": 5.528, "b": 7.176, "c": 6.4, "alpha": 65.78, "beta": 65.97, "gamma": 77.19}, "sites": [["Ag", "1a", 0, 0, 0], ["Br", "1a", 0.4576, 0.4989, 0.0847], ["Br", "1a", 0.9017, 0.0734, 0.5362], ["Cl", "1a", 0.0177, 0.6326, 0.252], ["Cl", "1a", 0.4087, 0.9398, 0.312], ["Cl", "1a", 0.4375, 0.7272, 0.6555], ["Cl", "1a", 0.4904, 0.1892, 0.7099], ["Cl", "1a", 0.9078, 0.3761, -0.0978]], "relaxed_in": "r²SCAN+rVV10", "starting_structure": "a calculated one from the Alexandria database"}, "values": {"band_gap_eV": 2.54, "gap_type": "indirect", "valence_top_at": "near k = (0.32, −0.14, 0.51)", "conduction_bottom_at": "zone-boundary point k = (0.5, 0.5, 0)", "least_direct_gap_eV": 2.7, "least_direct_gap_at": "near k = (−0.2, 0.13, 0.4)", "band_gap_with_spin_orbit_eV": 2.51}, "ground_state": {"method": "r²SCAN+rVV10", "program": "dft", "energy_above_hull_meV_per_atom": 71, "band_gap_eV": 1.56, "magnetic_order": "none"}, "notes_on_the_results": {"notes": ["The gap with spin–orbit coupling is HSE06's, less the 0.03 eV that the coupling takes from the gap in r²SCAN on this structure.", "The remaining notes are on the crystal's structure and ground state.", "The crystal's relaxation moved far from the starting structure."]}, "run_times": {"this_property": ["HSE06 single point with band energies (8 atoms, 48 k-points, bands at 9 k-points): 31 s on 16 vCPUs (Intel Xeon).", "r²SCAN single point (8 atoms, 48 k-points): 18 s on 4 vCPUs (Intel Xeon).", "r²SCAN single point (8 atoms, 210 k-points): 9 s on 16 vCPUs (Intel Xeon).", "r²SCAN single point with band energies (8 atoms, 48 k-points, bands at 191 k-points): 13 s on 16 vCPUs (Intel Xeon).", "r²SCAN single point with band energies, 2 runs (8 atoms, 48 k-points): 21 s (bands at 89 k-points) and 25 s (bands at 60 k-points) on 4 vCPUs (Intel Xeon).", "r²SCAN+SOC single point with band energies (8 atoms, 48 k-points, with a search for the band edges over many further k-points): 51 s on 16 vCPUs (Intel Xeon).", "Together these used 32 vCPU-minutes.", "Of these, the runs added for a study of the band edges with spin–orbit coupling (methods run: r²SCAN, r²SCAN+SOC) used 24 vCPU-minutes.", "A calculation may also rest on runs that weren't added for it."]}}